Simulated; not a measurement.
{"formula": "Cu2Mg3(PO4)3", "space_group": "C2/c", "property": "magnetic ground state among collinear orders", "method": {"name": "r²SCAN+U (U = 3 eV on Cu)", "program": "dft", "known_error": "It can choose the wrong order, or give one to a crystal that really has none, and on three antiferromagnets of divalent Cu in our tests, r²SCAN with a U made the strongest coupling 1.3 to 1.9 times the measured one. Its competing phases and elements may have used any of our builds. Put on one zero, their energies agreed within 0.13 meV per atom in nine of ten, but about one magnetic run in fifty ended in another state."}, "notes": ["The moments are spins alone, and a site's is that within a sphere whose radius is about 0.4 of its atom's shortest bond.", "A label such as Cu2 counts that element's sites, in the structure's order.", "In our tests on ten oxides and oxychlorides of divalent Cu, the gap in r²SCAN with a U missed measured ones by 0.4 eV on average, and was from 1.0 too narrow to 0.4 too wide."], "caution": "Some of these results are doubtful; see the notes after them.", "values": {"magnetic_order": "antiferromagnetic", "kind_of_order_is_decided_in_this_method": false, "net_moment_μB_per_formula_unit": 0.0, "site_moments_μB": {"Cu2": [0.7, -0.7], "O2": [0.07, -0.07], "O3": [0.04, -0.04]}, "list_of_orders": [{"order": "the ground state's order (spins opposed in all of the Cu2–Cu2 pairs at 3.23 Å and all at 8.25 Å)", "energy_meV_per_magnetic_atom": -0.4}, {"order": "spins opposed in all of the Cu2–Cu2 pairs at 3.23 Å and half at 8.25 Å", "energy_meV_per_magnetic_atom": -0.4}, {"order": "spins opposed in all of the Cu2–Cu2 pairs at 3.23 Å and none at 8.25 Å", "energy_meV_per_magnetic_atom": -0.4}, {"order": "spins opposed in half of the Cu2–Cu2 pairs at 3.23 Å and half at 8.25 Å", "energy_meV_per_magnetic_atom": -0.2}, {"order": "parallel spins", "energy_meV_per_magnetic_atom": 0}]}, "structure": {"cell": {"a": 11.715, "b": 12.591, "c": 6.458, "beta": 114.13}, "sites": [["Cu", "4a", 0, 0, 0], ["Cu", "4e", 0, 0.4975, 0.25], ["Mg", "4e", 0, 0.7418, 0.25], ["Mg", "8f", 0.2136, 0.1579, 0.6215], ["P", "4e", 0, 0.2925, 0.25], ["P", "8f", 0.2334, 0.1149, 0.1242], ["O", "8f", 0.0376, 0.2258, 0.4652], ["O", "8f", 0.1022, 0.3745, 0.259], ["O", "8f", 0.1245, 0.3931, 0.823], ["O", "8f", 0.1631, 0.167, 0.8911], ["O", "8f", 0.1775, 0.0023, 0.115], ["O", "8f", 0.2207, 0.1815, 0.3111]], "relaxed_in": "r²SCAN+U (U = 3 eV on Cu)", "starting_structure": "a guess, made by putting other elements into another crystal's structure, and relaxing or resizing it with learned potentials"}, "ground_state": {"method": "r²SCAN+U", "program": "dft", "energy_above_hull_meV_per_atom": 0}, "notes_on_the_results": {"notes": ["By their coarse meshes of k-points, the list's energies can be several meV off.", "The lowest orders that were compared lie within 1 meV per magnetic atom of each other, so in this method the crystal would order only below about 10 K, if at all, unless other pairs of spins couple more strongly.", "Learned potentials relaxed some other structures of this formula and put them higher, and DFT didn't calculate them, so one may still be lower.", "The magnetic order is undecided, since the lowest states are too close to rank with confidence. One of them has a net moment of 1.0 μB per formula unit, and the values are for another. Spins are opposed in all of the Cu2–Cu2 pairs at 3.23 Å. The spins form alternating (001) layers, 2.9 Å apart.", "This is the lowest state found from ten collinear starts. The list's distances and energies, per magnetic atom, are from rougher runs with fewer k-points, on the structure relaxed from parallel spins. With the full k-points, and relaxed only where that promised a gain, this state lies 0.4 meV per magnetic atom below parallel spins. Relaxing this order promised next to no gain, so its structure is the one to which the parallel start relaxed. The list leaves out further states, from −0.2 up. The atoms that count as magnetic here are half of the Cu.", "The electrons with a U may settle in several states, and this is the lowest that a search found in this cell."]}}